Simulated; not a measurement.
{"formula": "ZnGeO3", "space_group": "R-3", "property": "thermal expansion", "method": {"name": "the quasi-harmonic approximation to first order (Grüneisen's relation), by finite displacements in r²SCAN", "program": "The DFT code for the forces and stresses, with our own scripts for the phonons and their sums", "known_error": "In our test of r²SCAN on 31 insulators without moments, mostly simple and all bonded in three dimensions, the mean coefficient near 300 K was typically 9% from the measured one, and nine in ten were within 20%, while the seven whose axes were compared, all uniaxial, were typically 1 × 10⁻⁶/K off along an axis and 4 at worst, which a crystal that expands more may exceed."}, "notes": ["The phonons are frozen waves at 2 special wavevectors, in supercells of up to 40 atoms, with the crystal pulled and pushed by up to 0.8%.", "The modes and the stiffness are kept as at 0 K, so above 300 K a real crystal's coefficient usually rises further than these do.", "The full quasi-harmonic approximation, which lets the crystal soften as it swells, tends to overshoot in insulators. Here the full approximation takes each frequency as a straight line in the strain. In our test on seven cubic crystals, a fifth to a third of its rise over the first-order value came from that simplification.", "The listed modes are at the volume of 0 K, and their Grüneisen parameters are for pressure from all sides. A single mode's is less sure than a group's, above all at a low frequency.", "Left out are defects, melting and other changes of phase, and any anharmonicity beyond the modes' shift with strain.", "A mean coefficient is over the directions, and at one temperature unless a range is named. The bulk moduli are Reuss's bound. Those at 0 and 300 K are the static lattice's at those temperatures' volumes, so they have only the softening that comes from swelling. The modes are grouped by frequency, and their Grüneisen parameters are weighted by heat capacity. Those, the thermal pressures and any compliances are at the volume of 0 K with zero-point motion, and the mean coefficient is the thermal pressure over three times the modulus there.", "Wavevectors q are in the reciprocal axes of the conventional cell.", "The remaining notes are on the crystal's structure and ground state.", "The gap in r²SCAN is typically 20 to 30% too narrow, by our tests."], "caution": "The crystal's structure or ground state is in some doubt; see the notes after the results.", "structure": {"cell": {"a": 4.966, "c": 13.852}, "sites": [["Zn", "6c", 0, 0, 0.1326], ["Ge", "6c", 0, 0, 0.3437], ["O", "18f", 0.015, 0.3765, 0.9237]], "relaxed_in": "r²SCAN", "starting_structure": "a calculated one from the Materials Project"}, "values": {"mean_linear_expansion_at_300_K_1e-6_per_K": 8.5, "expansion_by_axis_at_300_K_1e-6_per_K": {"a": 6.3, "b": 6.3, "c": 12.7}, "thermal_pressure_by_axis_at_300_K_MPa_per_K": {"a": 4.6, "b": 4.6, "c": 4.7}, "compliances_at_0_K_per_TPa": {"S11 + S12": 2.14, "S13": -0.77, "S33": 4.21}, "mean_linear_expansion_by_temperature_1e-6_per_K": {"100 K": 4.0, "200 K": 6.9, "300 K": 8.5, "400 K": 9.3, "500 K": 9.8, "700 K": 10.3, "1000 K": 10.5, "1300 K": 10.6}, "mean_linear_expansion_from_300_to_1000_K_1e-6_per_K": 10.0, "fully_quasi_harmonic_expansion_at_300_K_1e-6_per_K": 8.9, "mean_gruneisen_parameter_at_300_K": 1.52, "mean_frequency_by_third_of_the_modes_cm-1": {"lowest": 161, "middle": 378, "highest": 614}, "gruneisen_parameter_by_third_of_the_modes": {"lowest": 2.0, "middle": 1.1, "highest": 1.2}, "part_of_mean_expansion_by_third_of_the_modes_1e-6_per_K": {"lowest": 4.9, "middle": 2.1, "highest": 1.5}, "thermal_pressure_at_300_K_MPa_per_K": 4.7, "zero_point_swelling_percent_of_volume": 0.76, "volume_at_300_K_Å3_per_atom": 9.98, "density_at_300_K_g_per_cm3": 6.19, "static_bulk_modulus_GPa": 191, "bulk_modulus_at_0_K_GPa": 184, "bulk_modulus_at_300_K_GPa": 180, "heat_capacity_at_constant_pressure_at_300_K_J_per_K_mol_atoms": 18.7, "specific_heat_at_300_K_J_per_g_K": 0.502, "calculated_wavevectors": [{"at": "q = (0, 0, 3/4)", "percent_of_zone": 25.0, "modes_as_cm-1_and_gruneisen_parameter": [[38, 6.9], [38, 6.9], [112, 3.2], [128, 2.1], [155, 1.9], [155, 1.9], [205, 1.11], [220, 1.51], [220, 1.51], [256, 1.62], [299, 0.93], [299, 0.93], [350, 1.01], [350, 1.01], [358, 0.97], [358, 0.97], [428, 0.92], [441, 0.81], [445, 1.36], [445, 1.36], [479, 1.54], [479, 1.54], [576, 1.26], [576, 1.26], [593, 1.22], [643, 0.97], [688, 1.15], [688, 1.15], [697, 1.09], [707, 1.15]]}, {"at": "q = (0, 1/2, 1/4)", "percent_of_zone": 75.0, "modes_as_cm-1_and_gruneisen_parameter": [[105, 1.9], [113, 1.8], [124, 2.0], [130, 1.8], [148, 2.3], [164, 1.5], [178, 1.72], [201, 1.37], [218, 1.85], [251, 1.13], [292, 1.2], [305, 1.07], [334, 1.05], [362, 1.12], [369, 1.07], [378, 0.97], [390, 0.89], [421, 0.94], [462, 1.18], [468, 1.54], [501, 1.26], [535, 1.37], [562, 1.19], [574, 1.11], [589, 1.07], [618, 1.31], [663, 1.19], [694, 1.08], [699, 1.07], [710, 1.1]]}]}, "ground_state": {"method": "r²SCAN", "program": "dft", "energy_above_hull_meV_per_atom": 16, "magnetic_order": "none"}, "notes_on_the_results": {"notes": ["As a check, a set that samples the zone more coarsely (one special wavevector, in a supercell of 20 atoms) gives a mean coefficient of 8.0 × 10⁻⁶/K and a mean Grüneisen parameter of 1.43, both at 300 K. Along an axis the two sets' coefficients differ by up to 0.8 × 10⁻⁶/K. Both sets were chosen by the learned potentials PET-OMAD and PET-MAD, which give 7.8 and 8.2 × 10⁻⁶/K for the mean coefficient at 300 K, on structures that the potentials relaxed and DFT didn't.", "In the coarser set of wavevectors, the Grüneisen parameters of the groups of modes differ by up to 0.19, and their mean frequencies by up to 1%.", "No mode at these wavevectors has a negative Grüneisen parameter.", "In DFT the crystal has no imaginary mode at the wavevectors that were calculated for these numbers, near the volume that zero-point motion gives it. It is stable throughout the zone in the learned potentials PET-OMAD, PET-MAD and PET-OMat, on structures that the potentials relaxed and DFT didn't.", "A separate calculation of its harmonic spectrum, by frozen waves, found no imaginary mode at its own wavevectors.", "The remaining notes are on the crystal's structure and ground state.", "Learned potentials relaxed some other structures of this formula and put them higher, and DFT didn't calculate them, so one may still be lower."]}, "run_times": {"this_property": ["The learned potential PET-OMAD, relaxation, and quasi-harmonic phonons in supercells (10-atom unit cell): 56 s on 4 vCPUs (AMD EPYC).", "The learned potential PET-MAD, relaxation, and quasi-harmonic phonons in supercells (10-atom unit cell): 72 s on 4 vCPUs (AMD EPYC).", "The learned potential PET-OMat, relaxation, and quasi-harmonic phonons in supercells (10-atom unit cell): 57 s on 4 vCPUs (AMD EPYC).", "r²SCAN single point, 20 runs (10 atoms, 245 k-points): 7 to 9 s each on 4 vCPUs (AMD EPYC), summing to 2.7 min.", "r²SCAN single point, 144 runs: from 8 s (20 atoms, 80 k-points, 529 eV cutoff) to 26 s (40 atoms, 48 k-points) on 16 vCPUs (AMD EPYC), summing to 38 min.", "Together these used 11 vCPU-hours."]}}